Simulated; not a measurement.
{"formula": "InB3O6", "space_group": "Ibam", "property": "electric field gradients and quadrupole couplings", "method": {"name": "r²SCAN", "program": "dft", "known_error": "In our tests on 74 crystals, 83 quadrupole couplings of various elements lay typically 10% from the measured ones, and within 25% four times in five, though small ones can be far off."}, "notes": ["The gradients are for atoms at rest. Vzz is the tensor's principal value of largest size. A coupling is the size of eQVzz/h, for the isotope's tabulated quadrupole moment Q (Stone, IAEA, INDC(NDS)-0833, 2021). A site's number counts its element's sites in the structure's order.", "Spin–orbit coupling is left out, which can move the gradients at and beside In. In our tests it moved some heavy elements' by next to nothing, and Bi's in Bi₂Se₃ by over half.", "The remaining notes are on the crystal's structure and ground state.", "The gap in r²SCAN is typically 20 to 30% too narrow, by our tests."], "caution": "Some of these results are doubtful; see the notes after them.", "structure": {"cell": {"a": 5.938, "b": 8.257, "c": 7.543}, "sites": [["In", "4a", 0, 0, 0.25], ["B", "4b", 0.5, 0, 0.25], ["B", "8j", 0.1275, 0.3094, 0], ["O", "8j", 0.0741, 0.1517, 0], ["O", "16k", 0.158, 0.396, 0.1551]], "relaxed_in": "r²SCAN", "starting_structure": "a calculated one from the Alexandria database"}, "values": {"sites": {"In": {"Vzz_1e21_V_per_m2": 6.53, "asymmetry": 0.67, "Vzz_axis": "along b", "isotope": "115In", "quadrupole_coupling_size_MHz": 122, "highest_NQR_line_MHz": 19.6}, "B1": {"Vzz_1e21_V_per_m2": -0.171, "asymmetry": 0.82, "isotope": "11B", "quadrupole_coupling_size_MHz": 0.168, "highest_NQR_line_MHz": 0.093}, "B2": {"Vzz_1e21_V_per_m2": 2.9, "asymmetry": 0.3, "isotope": "11B", "quadrupole_coupling_size_MHz": 2.84, "highest_NQR_line_MHz": 1.44}, "O1": {"Vzz_1e21_V_per_m2": 3.6, "asymmetry": 0.29, "isotope": "17O", "quadrupole_coupling_size_MHz": 2.23, "highest_NQR_line_MHz": 0.658}, "O2": {"Vzz_1e21_V_per_m2": -11.4, "asymmetry": 0.57, "isotope": "17O", "quadrupole_coupling_size_MHz": 7.08, "highest_NQR_line_MHz": 2.01}}}, "ground_state": {"method": "r²SCAN", "program": "dft", "energy_above_hull_meV_per_atom": 91, "magnetic_order": "none"}, "notes_on_the_results": {"notes": ["By Löwdin's projections, In's p orbital along the axis of Vzz holds 0.32 electrons, and the two across it 0.36 each on average. These counts move charge from anions to cations, so they compare only between sites with like neighbours, and to about 0.03 electron. In our tests an imbalance of under 0.2 electron followed the gradient poorly.", "Where the asymmetry is near 1, Vzz's sign and axis say little."]}, "run_times": {"this_property": ["r²SCAN single point with electric field gradients (20 atoms, 256 k-points): 13 s on 4 vCPUs (Intel Xeon).", "r²SCAN single point (20 atoms, 256 k-points): 17 s on 4 vCPUs (AMD EPYC).", "Together these used 2.0 vCPU-minutes."]}}